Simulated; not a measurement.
{"formula": "C18H24N10O12Zn", "space_group": "P-1", "property": "Bader charges", "method": {"name": "r²SCAN+rVV10, with Bader's analysis of the density", "program": "our DFT code", "known_error": "In our tests on over 100 crystals, our DFT code's and VASP's mean charges of an element differed by 0.01 e in the median, and by about 0.3 e at most, in perchlorates, where our DFT code's match a calculation with all the electrons."}, "notes": ["Sites are numbered by element in the order of the structure's list, and are given only where an element's atoms differ by 0.05 e or more.", "A Bader charge is not an oxidation state: in a salt it's usually smaller, and in an alloy it also counts how the atoms share the space.", "Our own script averages the atoms' charges, and gives any maximum of the density on a bond between two like atoms of a non-metal or metalloid to those atoms.", "The remaining notes are on the crystal's structure and ground state.", "In a crystal of molecules, the gap in r²SCAN+rVV10 was typically 35 to 45% narrower than by G₀W₀ in our tests."], "values": {"mean_charges_e": {"Zn": 1.45, "C": 0.54, "O": -1.27, "N": -0.59, "H": 0.42}, "charges_of_unlike_sites_e": {"C1": 1.02, "C2": 1.83, "C3": 1.74, "C4": -0.01, "C5": 0.0, "C6": -0.03, "C7": 0.29, "C8": 0.0, "C9": -0.02, "N1": -0.63, "N2": -0.06, "N3": -1.18, "N4": -0.41, "N5": -0.66, "H1": 0.64, "H2": 0.65, "H3": 0.52, "H4": 0.11, "H5": 0.11, "H6": 0.48, "H7": 0.52, "H8": 0.64, "H9": 0.09, "H10": 0.1, "H11": 0.5, "H12": 0.64}, "mean_basin_volumes_Å3": {"Zn": 8.8, "C": 8.7, "O": 16.2, "N": 12.9, "H": 3.4}}, "structure": {"cell": {"a": 7.232, "b": 6.972, "c": 12.713, "alpha": 85.78, "beta": 83.56, "gamma": 65.4}, "sites": [["Zn", "1a", 0, 0, 0], ["C", "2i", 0.1764, 0.8522, 0.325], ["C", "2i", 0.1852, 0.9092, 0.2093], ["C", "2i", 0.26, 0.3888, 0.1738], ["C", "2i", 0.3144, 0.3031, 0.3657], ["C", "2i", 0.2994, 0.691, 0.6651], ["C", "2i", 0.3894, 0.3444, 0.2648], ["C", "2i", 0.3782, 0.7327, 0.5653], ["C", "2i", 0.4295, 0.2637, 0.451], ["C", "2i", 0.4171, 0.6531, 0.7497], ["O", "2i", 0.0323, 0.934, 0.1626], ["O", "2i", 0.0783, 0.407, 0.1942], ["O", "2i", 0.0443, 0.6964, 0.9793], ["O", "2i", 0.3163, 0.9364, 0.9666], ["O", "2i", 0.3405, 0.4066, 0.0825], ["O", "2i", 0.345, 0.9251, 0.1708], ["N", "2i", 0.0219, 0.8227, 0.3839], ["N", "2i", 0.0775, 0.7736, 0.4801], ["N", "2i", 0.262, 0.2073, 0.7815], ["N", "2i", 0.2626, 0.7744, 0.4768], ["N", "2i", 0.3293, 0.8219, 0.382], ["H", "2i", 0.0025, 0.6515, 0.9176], ["H", "2i", 0.1566, 0.5755, 0.0105], ["H", "2i", 0.1463, 0.3563, 0.7928], ["H", "2i", 0.1641, 0.303, 0.3776], ["H", "2i", 0.1495, 0.6891, 0.6771], ["H", "2i", 0.2181, 0.1394, 0.7263], ["H", "2i", 0.2738, 0.1195, 0.8516], ["H", "2i", 0.3441, 0.9537, 0.0393], ["H", "2i", 0.3715, 0.2312, 0.5293], ["H", "2i", 0.3581, 0.6207, 0.8279], ["H", "2i", 0.4033, 0.2064, 0.7601], ["H", "2i", 0.4249, 0.7972, 0.9472]], "relaxed_in": "r²SCAN+rVV10", "starting_structure": "a measured one from the Crystallography Open Database"}, "ground_state": {"method": "r²SCAN+rVV10", "program": "our DFT code", "energy_above_hull_meV_per_atom": 182, "magnetic_order": "none"}, "run_times": {"this_property": ["Our DFT code, r²SCAN+rVV10 single point with Bader charges (65 atoms, 80 k-points): 53 s on 16 vCPUs (Intel Xeon)."]}}